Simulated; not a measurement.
{"formula": "RhSb", "space_group": "Pnma", "property": "shifts of the vibrations at Γ with pressure", "method": {"name": "harmonic modes at Γ, from force constants by perturbation theory in r²SCAN, in cells with 2% less and more volume, with the shape and atoms relaxed", "program": "The DFT code, with our own scripts for the modes and their slopes", "known_error": "In our only test on a metal, Sb, the slope was nearly twice the measured one, while in 14 insulators without moments, half of 62 measured slopes, all under 10 cm⁻¹ per GPa, were met within 0.4."}, "notes": ["A Grüneisen parameter is −d ln ν/d ln V, and a slope is that times the frequency over the bulk modulus, both at zero pressure and 0 K.", "In our tests, two codes' Grüneisen parameters differed by up to 0.15 for lines above 170 cm⁻¹, and mostly by up to 0.4 for those from 90 to 150, and none under 90 was compared. For a line near 90 cm⁻¹ that pressure softens fast, they were −5.9 and −4.4.", "In our tests on 20 non-magnetic metals in r²SCAN, 1.5 times the k-points along each axis changed the highest line's Grüneisen parameter by 3% or less in 18, and by 10 and 14% in the other two.", "The k-points can move a metal's low modes far: in our tests a denser mesh raised one by half in one metal, and made a large imaginary one real in another.", "The values leave out spin–orbit coupling."], "caution": "Some of these results are doubtful; see the notes after them.", "structure": {"cell": {"a": 5.994, "b": 3.884, "c": 6.4}, "sites": [["Rh", "4c", 0.0051, 0.25, 0.1961], ["Sb", "4c", 0.1978, 0.25, 0.5905]], "relaxed_in": "r²SCAN", "starting_structure": "a measured one from the Crystallography Open Database"}, "values": {"highest_mode_slope_cm-1_per_GPa": 2.5, "highest_mode_gruneisen_parameter": 1.7, "least_gruneisen_parameter_of_modes_from_50_cm-1": 0.9, "modes": [{"frequency_cm-1": 79, "symmetry": "B1g", "allowed_in": "Raman", "gruneisen_parameter": 1.2, "slope_cm-1_per_GPa": 0.7, "kinetic_energy_and_motion": "Rh 52%, Sb 48%"}, {"frequency_cm-1": 103, "symmetry": "Au", "allowed_in": "neither Raman nor infrared", "gruneisen_parameter": 3.1, "slope_cm-1_per_GPa": 2.2, "kinetic_energy_and_motion": "Rh 90%"}, {"frequency_cm-1": 113, "symmetry": "B3g", "allowed_in": "Raman", "gruneisen_parameter": 3.7, "slope_cm-1_per_GPa": 2.9, "kinetic_energy_and_motion": "Rh 79%, Sb 21%"}, {"frequency_cm-1": 114, "symmetry": "B1u", "allowed_in": "infrared", "gruneisen_parameter": 2.2, "slope_cm-1_per_GPa": 1.8, "kinetic_energy_and_motion": "Sb 81%, Rh 19%"}, {"frequency_cm-1": 116, "symmetry": "Ag", "allowed_in": "Raman", "gruneisen_parameter": 2.7, "slope_cm-1_per_GPa": 2.2, "kinetic_energy_and_motion": "Rh 67%, Sb 33%"}, {"frequency_cm-1": 118, "symmetry": "B3u", "allowed_in": "infrared", "gruneisen_parameter": 2.0, "slope_cm-1_per_GPa": 1.7, "kinetic_energy_and_motion": "Rh 82%, Sb 18%"}, {"frequency_cm-1": 119, "symmetry": "Ag", "allowed_in": "Raman", "gruneisen_parameter": 1.9, "slope_cm-1_per_GPa": 1.6, "kinetic_energy_and_motion": "Sb 54%, Rh 46%"}, {"frequency_cm-1": 139, "symmetry": "B2g", "allowed_in": "Raman", "gruneisen_parameter": 0.9, "slope_cm-1_per_GPa": 0.9, "kinetic_energy_and_motion": "Sb 72%, Rh 28%"}, {"frequency_cm-1": 146, "symmetry": "Ag", "allowed_in": "Raman", "gruneisen_parameter": 2.1, "slope_cm-1_per_GPa": 2.1, "kinetic_energy_and_motion": "Sb 64%, Rh 36%"}, {"frequency_cm-1": 147, "symmetry": "Au", "allowed_in": "neither Raman nor infrared", "gruneisen_parameter": 1.9, "slope_cm-1_per_GPa": 1.9, "kinetic_energy_and_motion": "Sb 90%"}, {"frequency_cm-1": 148, "symmetry": "B3u", "allowed_in": "infrared", "gruneisen_parameter": 2.7, "slope_cm-1_per_GPa": 2.8, "kinetic_energy_and_motion": "Rh 50%, Sb 50%; stretches Rh–Sb"}, {"frequency_cm-1": 158, "symmetry": "B3g", "allowed_in": "Raman", "gruneisen_parameter": 1.9, "slope_cm-1_per_GPa": 2.1, "kinetic_energy_and_motion": "Sb 79%, Rh 21%"}, {"frequency_cm-1": 162, "symmetry": "B2g", "allowed_in": "Raman", "gruneisen_parameter": 2.6, "slope_cm-1_per_GPa": 2.9, "kinetic_energy_and_motion": "Rh 100%"}, {"frequency_cm-1": 165, "symmetry": "B1u", "allowed_in": "infrared", "gruneisen_parameter": 2.1, "slope_cm-1_per_GPa": 2.4, "kinetic_energy_and_motion": "Rh 85%, Sb 15%"}, {"frequency_cm-1": 180, "symmetry": "B1g", "allowed_in": "Raman", "gruneisen_parameter": 2.94, "slope_cm-1_per_GPa": 3.6, "kinetic_energy_and_motion": "Sb 52%, Rh 48%; stretches Rh–Sb"}, {"frequency_cm-1": 182, "symmetry": "B2g", "allowed_in": "Raman", "gruneisen_parameter": 2.31, "slope_cm-1_per_GPa": 2.9, "kinetic_energy_and_motion": "Sb 68%, Rh 32%"}, {"frequency_cm-1": 182, "symmetry": "B2u", "allowed_in": "infrared", "gruneisen_parameter": 2.26, "slope_cm-1_per_GPa": 2.9, "kinetic_energy_and_motion": "Rh 54%, Sb 46%; stretches Rh–Sb"}, {"frequency_cm-1": 194, "symmetry": "Ag", "allowed_in": "Raman", "gruneisen_parameter": 2.32, "slope_cm-1_per_GPa": 3.1, "kinetic_energy_and_motion": "Rh 52%, Sb 48%; stretches Rh–Sb"}, {"frequency_cm-1": 206, "symmetry": "B3u", "allowed_in": "infrared", "gruneisen_parameter": 1.68, "slope_cm-1_per_GPa": 2.4, "kinetic_energy_and_motion": "Sb 78%, Rh 22%; stretches Rh–Sb"}, {"frequency_cm-1": 214, "symmetry": "B1u", "allowed_in": "infrared", "gruneisen_parameter": 1.73, "slope_cm-1_per_GPa": 2.6, "kinetic_energy_and_motion": "Rh 51%, Sb 49%; stretches Rh–Sb"}, {"frequency_cm-1": 216, "symmetry": "B2g", "allowed_in": "Raman", "gruneisen_parameter": 1.7, "slope_cm-1_per_GPa": 2.5, "kinetic_energy_and_motion": "Sb 59%, Rh 41%; stretches Rh–Sb"}], "bulk_modulus_GPa": 145, "percent_change_of_axes_for_1_percent_of_volume": {"a": 0.23, "b": 0.29, "c": 0.48}}, "ground_state": {"method": "r²SCAN", "program": "dft", "energy_above_hull_meV_per_atom": 0, "magnetic_order": "none"}, "notes_on_the_results": {"notes": ["If it's really a metal, free electrons largely hide the infrared lines.", "A separate calculation of its harmonic spectrum, by frozen waves, found no imaginary mode at its own wavevectors."]}, "run_times": {"this_property": ["r²SCAN relaxation in a fixed cell, 6 runs (8 atoms, 600 k-points): from 9 s (1 step) to 19 s (4 steps) on 16 vCPUs (AMD EPYC), summing to 77 s.", "r²SCAN DFPT Γ-point phonons with their ground state, 3 runs (8 atoms, 600 k-points): 6.5 to 10 min each on 16 vCPUs (AMD EPYC), summing to 26 min.", "Together these used 7.2 vCPU-hours."]}}